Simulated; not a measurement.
{"formula": "Tl2ReCl6", "space_group": "Fm-3m", "property": "relaxed structure and formation energy", "method": {"name": "r²SCAN+rVV10", "program": "our DFT code"}, "notes": ["A learned potential took the relaxation's first steps, and DFT finished it. No distortion of lower symmetry was looked for, except any that an order of spins or orbitals brings, so the crystal may be unstable against one.", "The values with spin–orbit coupling rest on a further run, with no atom moved and the spins started along c. All the others leave it out. In our tests on six compounds, our DFT code and VASP differed by 0.01 eV per atom on average in the coupling's effect on the formation energy.", "The hull is built from a list of measured and predicted phases of these elements, in the same method. Most of those were relaxed by a learned potential and then loosely by DFT, which in a few left the potential's cell as it was.", "In our tests the cohesive energies of 22 transition metals missed by 0.4 eV per atom on average, and a compound carries its elements' errors in proportion.", "Without spin–orbit coupling, which lowers free atoms of Tl, Pb, Bi and Po, the cohesive energy is too high.", "The formation energy is relative to hcp Tl, hcp Re and Cl₂ molecules.", "Our list of phases has no other structure of this formula, so none was compared.", "Its gap is called direct or indirect in the zone of the magnetic cell, which is twice as large as the crystal's primitive cell and folds its bands.", "Without a U, the gap in r²SCAN+rVV10 of a compound with moments on an open d shell can be several times too narrow.", "The magnetic orders were compared without spin–orbit coupling, which is strong on Re, and can change which is lowest.", "r²SCAN+rVV10 can choose the wrong magnetic order, or give one to a crystal that really has none."], "caution": "Some of these results are doubtful; see the notes after them.", "structure": {"cell": {"a": 9.74}, "sites": [["Tl", "8c", 0.25, 0.25, 0.25], ["Re", "4a", 0, 0, 0], ["Cl", "24e", 0.2419, 0, 0]], "relaxed_in": "r²SCAN+rVV10", "before_relaxation": {"source": "a calculated one, made by putting other elements into a structure from the Materials Project or the Crystallography Open Database and relaxing it with the learned potential PET-OMat", "space_group": "Fm-3m", "cell": {"a": 10.114}, "sites": [["Tl", "8c", 0.25, 0.25, 0.25], ["Re", "4a", 0, 0, 0], ["Cl", "24e", 0.2347, 0, 0]]}}, "values": {"formation_energy_eV_per_atom": -1.159, "energy_above_hull_meV_per_atom": 0, "cohesive_energy_eV_per_atom": 3.45, "band_gap_eV": 1.6, "gap_is_direct": false, "least_direct_gap_eV": 1.96, "density_g_per_cm3": 5.81, "volume_Å3_per_atom": 25.67, "magnetic_order": "antiferromagnetic", "kind_of_order_is_decided_in_this_method": true, "net_moment_μB_per_formula_unit": 0.0, "formation_energy_with_spin_orbit_eV_per_atom": -1.109, "band_gap_with_spin_orbit_eV": 1.52, "dimensions_of_bonding": 3, "is_polar": false, "nearest_neighbours_Å": {"Re–Cl": 2.36, "Tl–Cl": 3.44}, "neighbours": {"Tl": "12 Cl at 3.44 Å [TlCl₁₂ cuboctahedron]", "Re": "6 Cl at 2.36 Å [ReCl₆ octahedron]", "Cl": "1 Re at 2.36 Å and 4 Tl at 3.44 Å"}, "lowest_mixture_of_other_formulas": [{"formula": "TlReCl6", "space_group": "C2/c", "share_of_atoms": 0.444, "formation_energy_eV_per_atom": -0.997, "structure_is_from": "Alexandria"}, {"formula": "TlCl", "space_group": "Pm-3m", "share_of_atoms": 0.333, "formation_energy_eV_per_atom": -1.214, "structure_is_from": "the Materials Project"}, {"formula": "ReCl3", "space_group": "R-3m", "share_of_atoms": 0.222, "formation_energy_eV_per_atom": -0.916, "structure_is_from": "the Materials Project"}], "energy_above_that_mixture_meV_per_atom": -108}, "notes_on_the_results": {"notes": ["Through its 12 Cl, Tl shares faces with 6 Tl and 4 Re, and corners with 12 Tl. Through its 6 Cl, Re shares faces with 8 Tl.", "The relaxed crystal is itself among the listed phases, one from Alexandria.", "In its magnetic order, a distortion strains the crystal by up to 0.2%, which is averaged out in the structure that is given."], "on_the_method": {"known_error": "On compounds with a large volume per atom in our tests, it missed measured formation enthalpies by 0.06 eV per atom and volumes by 1.7% on average. Its competing phases and elements may have used any of our builds. Put on one zero, their energies agreed within 0.13 meV per atom in nine of ten, but about one magnetic run in fifty ended in another state."}}, "run_times": {"relaxation_and_ground_state": ["The learned potential PET-MAD, first guess at the structure, which DFT may not use (9 atoms): 9 s on 4 vCPUs (Intel Xeon).", "Our DFT code, r²SCAN+rVV10 single point, 6 runs: from 6 s (9 atoms, 4×4×4 k-mesh, light settings) to 20 s (18 atoms, 32 k-points, spin-polarised, light settings) on 4 vCPUs (Intel Xeon), summing to 76 s.", "Our DFT code, r²SCAN+rVV10 relaxation (9 atoms, 4×4×4 k-mesh, spin-polarised, 6 steps): 18 s on 4 vCPUs (Intel Xeon).", "Our DFT code, r²SCAN+rVV10 relaxation, 2 runs (spin-polarised): 8 s (9 atoms, 6×6×6 k-mesh, 2 steps) and 45 s (18 atoms, 108 k-points, 4 steps) on 16 vCPUs (Intel Xeon).", "Our DFT code, r²SCAN+rVV10 single point with band energies, 3 runs (18 atoms, spin-polarised): from 6 s (18 k-points, bands at 12 k-points) to 35 s (108 k-points, bands at 34 k-points) on 16 vCPUs, summing to 56 s.", "Our DFT code, r²SCAN+rVV10+SOC single point with band energies (18 atoms, 18 k-points, bands at 12 k-points): 31 s on 16 vCPUs (Intel Xeon).", "Together these used 44 vCPU-minutes."]}}